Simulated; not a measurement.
{"formula": "Au3InTiTe4", "space_group": "P-43m", "property": "second-order optical susceptibility", "method": {"name": "r²SCAN perturbation theory to third order, for the electrons at low frequency with the ions held, on the structure from r²SCAN+rVV10", "program": "The DFT code, with our own scripts for the figures over directions", "known_error": "In our tests on CdTe, ZnGeP₂, GaAs and ZnO, whose gaps in r²SCAN are under 1.5 eV, the largest entries were 1.2, 1.2, 1.35 and 3.2 times those measured with infrared light (ZnO's by Zu et al., arXiv:2304.14532), and a smaller entry was far rougher."}, "notes": ["The response has local fields but no excitons, and keeps r²SCAN's own gap, which is about 1.2 eV on its k-mesh, though a mesh can miss the band edges.", "d is half of χ⁽²⁾, in Voigt's notation with x, y and z along a, b and c. Symmetry, and Kleinman's at low frequency, gives the entries that aren't listed, and all change sign in the inverted crystal.", "A powder's d is Kurtz and Perry's root mean square over orientations, which ignores phase matching. The largest d is a size, without its sign.", "A direction in square brackets is a lattice vector's.", "The values leave out spin–orbit coupling.", "The remaining notes are on the crystal's structure and ground state.", "Without spin–orbit coupling, a narrow gap in r²SCAN+rVV10 of a compound of Sb, Te, Hg or Tl can be too wide as well as too narrow."], "caution": "The crystal's structure or ground state is in some doubt; see the notes after the results.", "structure": {"cell": {"a": 6.53}, "sites": [["Au", "3c", 0, 0.5, 0.5], ["In", "1a", 0, 0, 0], ["Ti", "1b", 0.5, 0.5, 0.5], ["Te", "4e", 0.2669, 0.2669, 0.2669]], "relaxed_in": "r²SCAN+rVV10", "starting_structure": "a calculated one from the Open Quantum Materials Database"}, "values": {"powder_d_pm_per_V": 122, "largest_d_with_pump_and_harmonic_polarised_alike_pm_per_V": 167, "light_polarised_for_that_d": "along [111]", "d_pm_per_V": {"d14": -145}, "refractive_index": 3.569, "miller_ratio_pm_per_V": 0.076}, "ground_state": {"method": "r²SCAN+rVV10", "program": "dft", "energy_above_hull_meV_per_atom": 205, "magnetic_order": "none"}, "notes_on_the_results": {"notes": ["Miller's ratio is the powder's d over the cube of the mean linear susceptibility. The run bounds its own numerical error at 0.07 pm/V in an entry of d.", "The remaining notes are on the crystal's structure and ground state.", "In a separate calculation of its elastic constants at 0 K, a strain lowered the structure's energy, so it came out mechanically unstable. These values are for it undistorted."]}, "run_times": {"this_property": ["r²SCAN DFPT Raman tensors and χ⁽²⁾ with their ground state (9 atoms, 4×4×4 k-mesh, further k-points of its own for the field's response): 4.5 min on 16 vCPUs (Intel Xeon)."]}}